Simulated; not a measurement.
{"formula": "SrBi6V4O20", "space_group": "P-1", "property": "Seebeck coefficient against doping and temperature", "of": {"carriers": "holes"}, "method": {"name": "Boltzmann equation at a constant relaxation time, on HSE06's bands with spin–orbit coupling, as our own script fitted them to its levels and r²SCAN's", "program": "The DFT code and BoltzTraP2 26.3.1", "known_error": "In our only tests with gaps over 1 eV in r²SCAN, on three oxides and TiCoSb, whose gaps reach 2.2 eV, it fell short of all 14 measured coefficients, typically by a third. Our checks add no k-points between the lines that a note describes, so a value can occasionally be off by several times what they show, above all where many bands cross near an edge, as in a supercell."}, "notes": ["Each mass is that of one parabolic band with as many holes and the same conductivity or Seebeck coefficient.", "The values without an axis are for grains of all orientations side by side. In so low a symmetry the axes are the conductivity's principal ones, which are found anew at each doping and temperature.", "While one sign of carrier conducts, the coefficient depends on how the relaxation time changes with energy, and not on its length. The second set of values has scattering in proportion to the density of states, which in doped crystals missed measurements by more, nearly always falling short, and sometimes had the wrong sign.", "The highest power factor is sought among the dopings of 10¹⁷ to 10²¹ per cm³ that give the coefficient the carriers' own sign, and leave the Fermi level within 0.5 eV of the gap.", "Doping only moves the Fermi level in the static crystal's bands, which is crude at 10²¹ per cm³. Phonon drag and polarons are left out, and whether the crystal can be so doped or so heated isn't calculated.", "The remaining notes are on the crystal's structure and ground state.", "With spin–orbit coupling a gap in r²SCAN is usually too narrow, so it needn't be nearer the real one than the gap without."], "caution": "The crystal's structure or ground state is in some doubt; see the notes after the results.", "values": {"net_doping_per_cm3": [1e+18, 1e+19, 1e+20, 1e+21], "seebeck_coefficient_microvolt_per_K": {"300 K": [683, 485, 287, 89], "600 K": [721, 522, 323, 116], "900 K": [743, 545, 346, 142]}, "seebeck_coefficient_with_scattering_by_density_of_states_microvolt_per_K": {"300 K": [657, 459, 263, 80], "600 K": [717, 518, 320, 123], "900 K": [748, 549, 351, 153]}, "seebeck_coefficient_by_axis_microvolt_per_K": {"best conducting": {"300 K": [684, 485, 287, 86], "600 K": [718, 519, 320, 111], "900 K": [739, 541, 342, 137]}, "second": {"300 K": [674, 476, 279, 94], "600 K": [724, 525, 326, 123], "900 K": [746, 548, 349, 146]}, "third": {"300 K": [704, 506, 306, 99], "600 K": [734, 536, 336, 127], "900 K": [760, 562, 363, 162]}}, "conductivity_over_relaxation_time_1e18_per_ohm_m_s": {"300 K": [0.0081, 0.081, 0.8, 6.9], "600 K": [0.0061, 0.061, 0.6, 5.0], "900 K": [0.0047, 0.047, 0.47, 4.0]}, "conductivity_over_relaxation_time_by_axis_1e18_per_ohm_m_s": {"best conducting": {"300 K": [0.016, 0.16, 1.6, 14], "600 K": [0.012, 0.12, 1.2, 9.9], "900 K": [0.0093, 0.093, 0.91, 7.7]}, "second": {"300 K": [0.006, 0.06, 0.58, 4.8], "600 K": [0.0044, 0.044, 0.44, 3.7], "900 K": [0.0035, 0.035, 0.35, 3.0]}, "third": {"300 K": [0.002, 0.02, 0.2, 2.0], "600 K": [0.0017, 0.017, 0.17, 1.5], "900 K": [0.0014, 0.014, 0.14, 1.3]}}, "fermi_level_below_the_valence_band_top_eV": {"300 K": [-0.15, -0.09, -0.03, 0.06], "600 K": [-0.34, -0.23, -0.1, 0.04], "900 K": [-0.55, -0.38, -0.19, 0.01]}, "conductivity_mass_in_electron_masses": {"300 K": [3.5, 3.5, 3.5, 4.1], "600 K": [4.6, 4.6, 4.7, 5.6], "900 K": [5.9, 6.0, 6.0, 7.1]}, "seebeck_mass_in_electron_masses": {"300 K": [4.3, 4.3, 4.3, 3.1], "600 K": [2.9, 2.9, 2.8, 2.1], "900 K": [2.3, 2.3, 2.3, 1.9]}, "highest_power_factor_over_relaxation_time_1e10_W_per_m_K2_s": {"300 K": 8.7, "600 K": 9.1, "900 K": 9.1}, "doping_at_that_power_factor_per_cm3": {"300 K": 3e+20, "600 K": 4e+20, "900 K": 5e+20}, "seebeck_coefficient_at_that_power_factor_microvolt_per_K": {"300 K": 182, "600 K": 194, "900 K": 197}, "gap_of_these_bands_eV": 3.79}, "structure": {"cell": {"a": 7.149, "b": 7.95, "c": 9.384, "alpha": 106.65, "beta": 93.75, "gamma": 112.68}, "sites": [["Sr", "1a", 0, 0, 0], ["Bi", "2i", 0.2008, 0.7104, 0.6705], ["Bi", "2i", 0.3438, 0.1264, 0.519], ["Bi", "2i", 0.4235, 0.7913, 0.0713], ["V", "2i", 0.0533, 0.275, 0.7596], ["V", "2i", 0.3446, 0.3945, 0.2607], ["O", "2i", 0.0529, 0.791, 0.4258], ["O", "2i", 0.1059, 0.2439, 0.2741], ["O", "2i", 0.1296, 0.8314, 0.1447], ["O", "2i", 0.1692, 0.5254, 0.837], ["O", "2i", 0.2318, 0.1804, 0.7575], ["O", "2i", 0.3345, 0.9097, 0.8959], ["O", "2i", 0.3541, 0.3048, 0.0751], ["O", "2i", 0.3745, 0.6313, 0.3143], ["O", "2i", 0.4453, 0.9636, 0.6281], ["O", "2i", 0.4691, 0.6257, 0.6305]], "relaxed_in": "r²SCAN", "starting_structure": "a calculated one from the Materials Project"}, "ground_state": {"method": "r²SCAN", "program": "dft", "energy_above_hull_meV_per_atom": 0, "magnetic_order": "none"}, "notes_on_the_results": {"notes": ["The bands are r²SCAN's, corrected by a fit to HSE06's own levels at 37 k-points. Near the edges the fit misses a point that is left out of it by about 4 meV, on average.", "The bands have a gap of 3.79 eV, against a gap of 2.99 eV in r²SCAN with spin–orbit coupling.", "Within 0.3 eV of their top, the valence bands have maxima at the zone-boundary point k = (0, 0.5, 0) (one valley), at a point near k = (0, 0.22, −0.44) (2 valleys, 0.23 eV lower) and at the zone-boundary point k = (0.5, 0, 0) (one valley, 0.28 eV lower). Here k is in the reciprocal axes of the conventional cell. Valleys with a barrier of under 15 meV between them count as one. Where two bands cross, the interpolation can make the crossing look like a valley.", "The sums count the calculated bands' states within 1.2 eV of the band edges, with BoltzTraP2's limit on the Fermi function's argument (fd._FD_XMAX) set to 60. For the second set, our script finds the mean squared velocity at each energy in bins of 0.005 meV, on up to eight randomly shifted k-meshes.", "BoltzTraP2 interpolated the bands from 1,211 k-points that symmetry leaves distinct, and misses further points near the edges by about 1 meV. The crystal's lattice planes lie up to 8.8 Å apart, so each k-point near a band edge was put on a line of 16 across the zone, at right angles to those planes. As a check, the sums were repeated with lines of half as many, and with a Fourier series that is smoother from one line to the next, each time with other random shifts. That changes the given tables of Seebeck coefficients and conductivities by 1% or less, with a coefficient's size taken as at least 86 μV/K and at most 500.", "The remaining notes are on the crystal's structure and ground state.", "The ground state's band edges weren't searched for again with spin–orbit coupling, so its gap with that may be too wide.", "Without spin–orbit coupling, a wide gap in r²SCAN of an oxide of Bi is typically within about 10% of the measured edge of absorption."]}, "run_times": {"this_property": ["r²SCAN+SOC single point with band energies, 6 runs (31 atoms, 24 k-points): from 36 s (bands at 7 k-points) to 88 s (bands at 40 k-points) on 16 vCPUs (AMD EPYC), summing to 7.5 min.", "Gaussian-process model of a hybrid's correction to the bands, 3 runs: 2 s each on 4 vCPUs (AMD EPYC), summing to 6 s.", "HSE06+SOC single point with band energies, 5 runs (31 atoms, 12 k-points, bands at 6 k-points, light settings): 1.8 to 2.9 min each on 32 vCPUs, summing to 12 min.", "r²SCAN+SOC single point with band energies, 20 runs (31 atoms, 24 k-points): from 78 s to 8.2 min (both of those: bands at 54 k-points) on 16 vCPUs (Intel Xeon), summing to 66 min.", "BoltzTraP2, band interpolation and Boltzmann transport, 3 runs (31 atoms, 19 bands): from 37 s (607 irreducible k-points) to 42 s (1,211 irreducible k-points) on 4 vCPUs (Intel Xeon), summing to 2.0 min.", "BoltzTraP2, band interpolation and search for valleys (31 atoms, 19 bands, 147 irreducible k-points): 4 s on 4 vCPUs (Intel Xeon).", "Together these used 26 vCPU-hours."]}}